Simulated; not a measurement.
{"formula": "MgNb2Ir2", "space_group": "P4/mbm", "property": "Mössbauer parameters", "of": {"nucleus": "193Ir"}, "method": {"name": "r²SCAN", "program": "dft", "known_error": "These runs use's own PAW data, which differ from the ground state's."}, "notes": ["Spin–orbit coupling is left out, which can move the gradients at and beside Ir. In our tests it moved some heavy elements' by next to nothing, and Bi's in Bi₂Se₃ by over half."], "structure": {"cell": {"a": 7.651, "c": 2.954}, "sites": [["Mg", "2a", 0, 0, 0], ["Nb", "4h", 0.164, 0.664, 0.5], ["Ir", "4g", 0.3693, 0.8693, 0]], "relaxed_in": "r²SCAN", "starting_structure": "a calculated one from the Alexandria database"}, "values": {"sites": {"Ir": {"isomer_shift_mm_per_s": 1.65, "quadrupole_splitting_mm_per_s": -0.52, "Vzz_1e21_V_per_m2": -3.25, "asymmetry": 0.48, "Vzz_axis": "at right angles to c (towards a neighbouring Ir)"}}}, "ground_state": {"method": "r²SCAN", "program": "dft", "energy_above_hull_meV_per_atom": 82, "magnetic_order": "none"}, "notes_on_the_results": {"notes": ["The parameters are for atoms at rest. Velocities are for the γ ray of 73 keV. The splitting has the sign of eQVzz, for the ground level's tabulated quadrupole moment Q of +751 mb (Stone, IAEA, INDC(NDS)-0833, 2021).", "At Ir, a coarser mesh of k-points changes the quadrupole splitting by 0.03 mm/s.", "By Löwdin's projections in the DFT code, Ir's d orbitals hold 7.96 electrons, and dxy + dx²−y² − (dxz + dyz)/2 − dz² is +0.02, with z along the axis of Vzz. These counts move charge from anions to cations, so they compare only between sites with like neighbours, and to about 0.03 electron. A positive imbalance makes Vzz more positive, but uneven p orbitals, which aren't counted, often outweigh it.", "The isomer shift is against Ir metal, from the density at the nucleus by a straight line that is fitted to the measured shifts of 7 sites. So few sites make the known error itself unsure, and five of them are complex ions, which we calculated in salts of our own choice."]}, "run_times": {"this_property": ["r²SCAN single point with electric field gradients (10 atoms, 2,268 k-points): 2.5 min on 4 vCPUs (Intel Xeon).", "r²SCAN single point with electric field gradients on a coarser k-mesh as a check (10 atoms, 1,078 k-points): 79 s on 4 vCPUs (Intel Xeon).", "r²SCAN single point (10 atoms, 500 k-points): 22 s on 4 vCPUs (AMD EPYC).", "Together these used 17 vCPU-minutes."]}}